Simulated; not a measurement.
{"title": "The residual resistivity of TaN (rock salt) with vacancies on sites of N, 12.0 for each 100 of all its sites, which is 24% of its N sites", "composition, at.%": {"Ta": 56.8, "N": 43.2}, "the perfect crystal": "TaN (rock salt), Fm-3m (225)", "series": ["The residual resistivity of TaN (rock salt) with vacancies on sites of N", "The residual resistivity of TaN (rock salt) with defects, about 12 for each 100 of all the crystal's sites", "The residual resistivity of nitrides with vacancies on sites of N, about 12 for each 100 of all the crystal's sites"], "method": "The Kubo–Greenwood formula, summed by our own script on the levels and velocities of plane-wave PAW DFT in VASP 6.6.1, in r²SCAN, PBEsol and LDA, all on structures that PBEsol relaxed at 520 eV on 2×2×2 k-points. Each method has one self-consistent run on each cell, on 8 other inequivalent k-points, at 400 eV, with a Gaussian smearing of 0.1 eV and the PBE PAW datasets N and Ta. The runs have no spin, and no moments were tried. A periodic cell conducts perfectly by itself, so each one's conductivity, as a mean over directions, was summed with an added scattering rate η of 0.1 to 0.5 eV (a Lorentzian's half width), and fitted to 1/(ρ + aη) + cη. The result is the cells' mean ρ, and the extrapolation is our own. The atoms are at rest, so it leaves out phonons, as well as grain boundaries, surfaces, spin–orbit coupling and localisation beyond the cell.", "structures found by": "Three supercells of different shapes each had 104 Ta and 104 N sites. In each, 25 random N atoms were taken out. Each cell was shaken and relaxed on the learned potential PET-MAD, and PBEsol then relaxed its atoms and its cell. The disorder is frozen in, and wasn't annealed. We didn't calculate whether the crystal would hold so much, or would hold it in this form, so a real film may instead have other defects, clusters or a second phase.", "our tests": "We compared about 680 of our results with about 3 defects for each 100 sites, in PBEsol, with the dilute limit by another method and program, which they needn't match exactly. In hosts with ample carriers, about 530 defects with no spin gave a median of 0.99 times that limit, with four fifths between 0.78 and 1.22 times, and all between 0.3 and 2.5. Another 70 weak scatterers, whose limit is under 5 µΩ·cm, gave 0.8 to 2.3 times, and 34 that were run with spin 0.2 to 1.9. In semimetals and other hosts with few carriers, 46 gave 0.1 to 3.3 times. That leaves out the cases that we call unresolved and ten whose guests lay in another place, and no larger amount was compared. The functionals share these errors, so their spread is no bound on them.", "lab check": "This method narrowly passed its lab check on crystals. r²SCAN (or PBEsol, for three with moments) was off by a factor of 1.32 on average, where our limit for passing is 1.35, against the measured residual resistivities of 21 crystals with 2 to 26% of vacancies or solutes. It gave 0.6 to 1.3 times the measured value, but 3.5 times for one nitride whose perfect crystal is unstable. It put in the right order all ten pairs that differ only in amount, and whose measured values differ by over 20%. None had interstitials or exchanged atoms, and none was of NiAl, TiN, Ru, Mo, Rh or Ir.", "doubts": ["Some of these results are doubtful; see the notes after them."], "the methods' range, as % of their mean": 12, "each element's rough share of the states at the Fermi level within the atoms' spheres, in r²SCAN, %": {"Ta": 90, "N": 10}, "the first cell": {"vectors, Å": [[10.838, 6.477, 0.0], [-6.525, 8.673, -6.517], [-4.336, 6.479, 10.815]], "atoms, Å": [["N", -2.14, 4.36, -0.01], ["N", -4.4, 10.88, -4.29], ["N", -2.24, 13.02, -4.32], ["N", -0.13, 4.33, 2.22], ["N", 2.22, 10.79, -2.22], ["N", 4.31, 12.99, -2.24], ["N", -0.1, 6.56, -0.11], ["N", 2.18, 8.66, -0.06], ["N", 4.26, 10.81, 0.01], ["N", -4.49, 6.49, 0.03], ["N", 2.24, 6.46, 2.27], ["N", -2.14, 6.5, 2.19], ["N", -4.3, 13.07, -2.24], ["N", 4.35, 6.44, 4.32], ["N", -2.12, 4.32, 4.33], ["N", -2.15, 10.85, -2.21], ["N", -0.03, 13.02, -2.24], ["N", 2.24, 15.16, -2.17], ["N", -6.57, 10.84, -2.25], ["N", -2.15, 8.63, -0.08], ["N", 4.33, 15.13, -0.01], ["N", -0.02, 8.61, 2.17], ["N", 2.16, 10.81, 2.19], ["N", 4.33, 12.89, 2.19], ["N", -4.4, 8.57, 2.2], ["N", 0.01, 6.45, 4.24], ["N", 4.31, 10.84, 4.32], ["N", -4.37, 6.47, 4.32], ["N", 6.5, 10.81, 6.55], ["N", -2.15, 13.05, -0.04], ["N", -0.05, 15.12, -0.08], ["N", 2.21, 17.35, -0.06], ["N", -6.55, 12.99, 0.03], ["N", -0.07, 12.98, 2.2], ["N", -6.49, 10.85, 2.18], ["N", -2.19, 8.64, 4.27], ["N", 0.01, 10.84, 4.28], ["N", 2.14, 12.8, 4.29], ["N", 4.3, 15.11, 4.24], ["N", -4.35, 10.85, 4.23], ["N", 2.17, 10.82, 6.52], ["N", 4.35, 12.86, 6.51], ["N", -4.25, 8.62, 6.72], ["N", -6.45, 15.18, 2.17], ["N", 2.18, 8.65, 8.68], ["N", 4.37, 10.79, 8.64], ["N", -4.34, 6.5, 8.64], ["N", -4.43, 12.99, 2.12], ["N", 0.01, 17.31, 2.11], ["N", -8.7, 12.89, 2.12], ["N", -2.13, 12.96, 4.33], ["N", -0.04, 15.29, 4.27], ["N", 2.17, 17.31, 4.34], ["N", -6.52, 12.95, 4.29], ["N", -2.18, 10.81, 6.38], ["N", -0.05, 12.76, 6.53], ["N", 2.19, 15.13, 6.47], ["N", -6.52, 10.91, 6.5], ["N", -2.17, 8.65, 8.66], ["N", -0.03, 10.8, 8.64], ["N", 2.26, 13.01, 8.63], ["N", 4.37, 15.13, 8.6], ["N", -0.15, 4.33, -2.17], ["N", 8.71, 6.5, 0.0], ["N", -4.38, 15.2, 4.26], ["N", -2.2, 17.28, 4.24], ["N", -4.39, 12.94, 6.42], ["N", -2.26, 15.24, 6.33], ["N", -0.05, 17.26, 6.5], ["N", -4.39, 6.49, -4.32], ["N", 2.32, 6.44, -2.08], ["N", 4.28, 8.65, -2.21], ["N", -2.11, 6.49, -2.19], ["N", 2.25, 4.31, -0.04], ["N", 4.26, 6.45, -0.02], ["N", -0.02, 10.87, -4.24], ["N", 2.16, 13.04, -4.24], ["N", 4.3, 15.16, -4.3], ["N", -0.09, 8.68, -2.18], ["Ta", 6.49, 8.72, -2.08], ["Ta", -6.49, 8.67, -6.49], ["Ta", 2.2, 2.15, 0.05], ["Ta", 4.45, 4.27, 0.01], ["Ta", 6.5, 6.47, 0.01], ["Ta", 8.7, 8.68, -0.01], ["Ta", -0.2, 8.68, -4.36], ["Ta", 2.11, 10.92, -4.41], ["Ta", 4.3, 13.02, -4.5], ["Ta", -2.38, 4.33, -2.16], ["Ta", 0.12, 6.51, -2.24], ["Ta", 2.11, 8.57, -2.27], ["Ta", 4.47, 10.81, -2.13], ["Ta", 0.04, 4.29, 0.02], ["Ta", 2.09, 6.49, 0.08], ["Ta", 4.37, 8.66, -0.01], ["Ta", 6.48, 10.8, 0.0], ["Ta", -0.1, 2.18, 2.06], ["Ta", 2.08, 4.35, 2.12], ["Ta", 4.41, 6.57, 2.13], ["Ta", 6.51, 8.62, 2.08], ["Ta", -4.36, 8.71, -4.32], ["Ta", -2.18, 10.78, -4.4], ["Ta", -0.01, 13.08, -4.43], ["Ta", 2.12, 15.17, -4.38], ["Ta", -4.35, 6.49, -2.14], ["Ta", -2.29, 8.68, -2.28], ["Ta", 0.01, 10.85, -1.99], ["Ta", 2.13, 13.0, -2.03], ["Ta", -6.37, 8.7, -2.14], ["Ta", -2.29, 6.49, -0.01], ["Ta", -0.03, 8.82, -0.01], ["Ta", 2.06, 10.89, 0.01], ["Ta", 4.13, 12.97, 0.01], ["Ta", -2.32, 4.28, 2.16], ["Ta", 0.06, 6.45, 2.04], ["Ta", 2.19, 8.6, 2.18], ["Ta", 4.4, 10.66, 2.15], ["Ta", 0.09, 4.31, 4.4], ["Ta", 2.18, 6.62, 4.43], ["Ta", 4.39, 8.61, 4.31], ["Ta", 6.49, 10.72, 4.29], ["Ta", -4.34, 10.83, -2.12], ["Ta", -2.17, 12.97, -2.16], ["Ta", -0.01, 15.23, -2.25], ["Ta", 2.04, 17.31, -2.24], ["Ta", -4.31, 8.69, -0.04], ["Ta", -2.17, 10.83, 0.0], ["Ta", 0.02, 12.96, -0.01], ["Ta", 2.12, 15.1, 0.01], ["Ta", -4.33, 6.3, 2.16], ["Ta", -2.21, 8.78, 2.11], ["Ta", -0.06, 10.82, 2.07], ["Ta", 2.12, 13.0, 2.09], ["Ta", 4.15, 15.11, 2.1], ["Ta", -2.14, 6.49, 4.44], ["Ta", 0.02, 8.61, 4.36], ["Ta", 2.17, 10.54, 4.31], ["Ta", 4.25, 13.01, 4.35], ["Ta", -2.18, 4.47, 6.48], ["Ta", 0.0, 6.5, 6.5], ["Ta", 2.17, 8.63, 6.53], ["Ta", 4.35, 10.57, 6.45], ["Ta", -6.36, 10.8, -0.03], ["Ta", -4.36, 13.0, -0.04], ["Ta", -2.19, 15.21, -0.02], ["Ta", -0.02, 17.31, -0.1], ["Ta", -4.27, 10.81, 2.03], ["Ta", -2.23, 12.98, 2.09], ["Ta", -0.01, 15.14, 2.12], ["Ta", 2.14, 17.13, 2.1], ["Ta", -4.38, 8.68, 4.43], ["Ta", -2.18, 10.8, 4.09], ["Ta", 0.03, 13.07, 4.39], ["Ta", 2.12, 15.09, 4.16], ["Ta", -4.21, 6.5, 6.47], ["Ta", -2.08, 8.58, 6.48], ["Ta", -0.02, 10.55, 6.47], ["Ta", 2.1, 13.01, 6.46], ["Ta", 4.42, 15.14, 6.41], ["Ta", -2.16, 6.49, 8.66], ["Ta", 0.0, 8.61, 8.66], ["Ta", 2.18, 10.8, 8.75], ["Ta", 4.34, 12.98, 8.7], ["Ta", -6.59, 13.09, 2.15], ["Ta", -4.26, 15.17, 2.07], ["Ta", -2.16, 17.24, 2.05], ["Ta", 0.02, 19.48, 2.3], ["Ta", -6.49, 10.73, 4.36], ["Ta", -4.29, 13.01, 4.28], ["Ta", -2.19, 15.13, 4.11], ["Ta", -0.01, 17.5, 4.33], ["Ta", -4.35, 10.72, 6.46], ["Ta", -2.2, 13.06, 6.54], ["Ta", -0.03, 15.01, 6.41], ["Ta", 2.14, 17.26, 6.6], ["Ta", -4.29, 8.65, 8.92], ["Ta", -2.25, 10.8, 8.62], ["Ta", 0.15, 12.97, 8.67], ["Ta", -8.74, 13.05, 4.31], ["Ta", -6.56, 15.17, 4.35], ["Ta", -4.38, 17.4, 4.33], ["Ta", -2.17, 19.47, 4.31], ["Ta", -6.57, 13.17, 6.46]]}, "notes_on_the_results": {"doubts": ["The perfect crystal should give zero, but gives 15 µΩ·cm in r²SCAN, 14 µΩ·cm in PBEsol and 13 µΩ·cm in LDA, as the fit can take low transitions between a crystal's own bands for scattering, and a distorted host may truly scatter. But these cells' spectrum in PBEsol is flat on average up to 0.3 eV, and each method's value is within 10% of what its lowest 0.05 eV gives with no fit, so the fit probably doesn't err so here.", "Even with no defects, the shaken crystal's atoms ended 0.14 Å (rms) from the sites that another functional gave, so the host is unstable, or its structure depends on the functional. Its own distortion is in these values and in the perfect crystal's.", "In a test in PBEsol, a small cell of this perfect crystal distorted by itself, so part of the value may come from the host's own distortion. "]}, "run_times": ["relaxations with the learned potential PET-MAD, and not DFT, 4 runs (183 to 208 atoms): 31 to 127 s each on 4 vCPUs (AMD EPYC, Intel Xeon).", "PBEsol relaxation, in VASP, 7 runs (183 to 208 atoms): 1,025 to 4,159 s each on 32 vCPUs (AMD EPYC, Intel Xeon).", "r²SCAN single point with optical matrix elements, in VASP, 6 runs (183 to 208 atoms): 1,016 to 2,344 s each on 32 vCPUs (AMD EPYC, Intel Xeon).", "PBEsol single point with optical matrix elements, in VASP, 6 runs (183 to 208 atoms): 647 to 1,870 s each on 32 vCPUs (AMD EPYC, Intel Xeon).", "LDA single point with optical matrix elements, in VASP, 6 runs (183 to 208 atoms): 778 to 1,094 s each on 32 vCPUs (AMD EPYC, Intel Xeon)."]}